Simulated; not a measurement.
{"material": "amorphous TiO₂", "defect": "interstitial Al", "method": "These results are calculated by density functional theory, in the hybrid HSE06 unless a key names another functional. The film is modelled by 6 periodic cells, with no surface, which were chosen from 8 for a low energy and a wide gap. First the learned potential PET-MAD-S 1.6 quenched them from the melt at about 50 K/ps, with springs to keep hot anions from pairing. r²SCAN then aged each by keeping whichever of over 100 local disturbances lowered it, and r²SCAN+rVV10 relaxed it to zero stress. Plain r²SCAN then relaxed its atoms once more. Each site is a random hollow of a cell. The film only relaxes about the defect, and isn't melted or annealed with it, so an impurity that was there during growth may be bonded otherwise. The search can move the defect by a bond or more, and to another place at each charge. Our plane-wave PAW DFT code relaxed each charge at fixed volume and spin, first in r²SCAN (500 eV) from distorted starts and from the neighbouring charges' structures, and then in HSE06 (450 eV) from the best of those, at Γ. Spin–orbit coupling and zero-point motion are left out. Charged cells have Kumagai and Oba's correction, and vertical levels that of Gake et al., both in our own code, with the film's dielectric constants from perturbation theory in r²SCAN, at Γ in one to three of its cells.", "known_error": "In our tests, mostly on vacancies, H and main-group guests in oxides and nitrides, a site's thermodynamic level in HSE06 moved by 0.05 eV in VASP at the same structures (root mean square), by 0.2 in a cell four times as large, and by 0.2 with 60% more starts, which moved a mean of six sites by 0.1. Most hardly moved, and a few by 1 eV or more. Those starts moved HSE06's vertical levels by 0.4 eV, and formation energies in both HSE06 and r²SCAN by 0.2, apart from two sites in Si₃N₄. Where we compared them, HSE06's gaps of such cells lay from about 1.5 eV under measured ones (SiO₂ and AlN) to about 1 over (Nb₂O₅), so whether a level near an edge is in a real film's gap isn't settled.", "check_against_measurements": "In HSE06, eleven vertical levels in amorphous oxides were 0.9 eV from measured absorption, photoemission and detrapping energies (root mean square), which misses our bar of 0.6, though an absorption also has the attraction that these leave out. The error in a change was 1.2 eV, against 2.1 for predicting none. HSE06's thermodynamic levels in two silicate glasses failed against redox potentials in melts: under 80% of pairs were in order, and changes were worse than predicting none. A melt compensates each charge and these cells don't, and the errors follow the defect's charge, by about 1 eV for each unit.", "warnings": [], "definitions": "A level is the Fermi level at which two relaxed charges are equal in energy, whatever barrier lies between them. A vertical level keeps the atoms of its first charge, and has no attraction between electron and hole. Each method's edges are its own highest filled and lowest empty levels of the same cell with nothing added. They can be tail states, and they and the film's own traps can lie on the miscoordinated atoms that a fast quench leaves. U is the level at which a charge gains an electron less that at which it loses one. It is given only at sites where every carrier is on or beside the defect, and the spin on the Al changes in both steps with no bond between anions made or broken, so its mean needn't be the difference of the mean levels. A carrier counts as spread if under about half of it lies in a sphere of 15 atoms' volume. So small a cell can't hold a shallow, hydrogen-like state. A state with no unpaired electron is spin-restricted. Each method has its own state of each charge, which is the lowest that it found, except that one with a spread carrier has to be 0.7 eV lower to count, and one with a carrier trapped elsewhere 0.5 eV. Charges that weren't tried can be lower, as the film itself can trap further carriers. A bond is any contact within 0.45 Å of the covalent radii's sum that no third atom bridges at over 80°. Formation energies have the Fermi level at the method's own valence edge, and exchange atoms with fcc Al. They leave out what the glass itself gained, where undoing the defect shows a gain. If the Al held all the change, its formal valence would be the charge. An atom's spin or share is that in its Voronoi cell.", "charges_tried": ["+3", "+2", "+1"], "site": "2 of 6", "place_angstrom": [2.7, 4.57, 6.21], "the_host_cells_atoms_by_number_of_bonds_in_r2scan": {"O": {"2": 16, "3": 46, "4": 10}, "Ti": {"5": 8, "6": 26, "7": 2}}, "structure_before_relaxing_made_from_the_r2scan_host": {"lattice_angstrom": [[10.793, -0.065, -0.27], [-0.067, 10.968, -0.284], [-0.276, -0.288, 10.715]], "positions_angstrom": {"O1": [7.68, 6.9, 1.8], "O2": [7.91, 8.21, 5.47], "O3": [10.62, 1.47, -0.19], "O4": [2.48, 8.18, 9.56], "O5": [7.06, 0.1, 5.81], "O6": [9.34, 9.24, 10.44], "O7": [0.48, 2.34, 2.52], "O8": [8.64, 2.74, 4.87], "O9": [9.69, 10.28, 5.7], "O10": [10.11, 0.92, 4.14], "O11": [2.57, 9.88, 7.36], "O12": [8.84, 8.46, 7.78], "O13": [8.07, 4.98, 10.7], "O14": [4.33, 8.24, 6.93], "O15": [4.32, 9.82, 9.29], "O16": [4.97, 2.05, 4.67], "O17": [9.86, 8.01, 3.84], "O18": [8.25, 10.81, 8.24], "O19": [2.88, 0.3, 4.16], "O20": [3.62, 3.24, 7.32], "O21": [2.43, 6.11, 8.13], "O22": [8.29, 9.58, 2.93], "O23": [10.29, 6.23, 5.7], "O24": [3.7, 8.66, 4.06], "O25": [3.19, 6.56, 1.28], "O26": [7.42, 1.4, 3.32], "O27": [0.3, 3.58, 5.52], "O28": [8.16, 3.48, 1.76], "O29": [2.38, 2.29, 10.95], "O30": [8.43, 4.74, 6.47], "O31": [6.6, 2.62, 6.76], "O32": [1.12, 6.57, 0.01], "O33": [5.7, 4.17, 8.3], "O34": [7.05, 7.51, 9.61], "O35": [1.03, 5.68, 3.93], "O36": [1.36, 1.11, 6.26], "O37": [6.39, 9.19, 7.71], "O38": [5.96, 7.65, 3.84], "O39": [5.81, 10.2, 2.46], "O40": [5.01, 2.38, 9.98], "O41": [9.69, 2.17, 7.36], "O42": [9.18, 0.67, 1.75], "O43": [7.97, 2.4, 9.58], "O44": [7.0, 10.34, -0.1], "O45": [4.77, 6.48, 9.31], "O46": [5.75, 0.61, 8.55], "O47": [2.72, 3.16, 4.46], "O48": [0.59, 8.34, 7.14], "O49": [8.39, 5.83, 3.86], "O50": [1.73, 4.38, 1.92], "O51": [5.93, 4.85, 0.42], "O52": [4.22, 0.58, 0.74], "O53": [0.42, 10.17, 2.49], "O54": [2.4, 7.18, 5.72], "O55": [1.58, -0.3, 0.36], "O56": [0.13, 0.1, 8.54], "O57": [4.55, 3.57, 2.22], "O58": [5.46, 7.79, 1.02], "O59": [10.3, 5.99, 1.4], "O60": [1.02, 9.45, 4.84], "O61": [9.71, 6.04, 8.53], "O62": [3.93, 5.65, 4.1], "O63": [3.25, 9.34, 1.69], "O64": [4.84, 5.87, 6.65], "O65": [3.21, 4.57, 9.9], "O66": [4.19, 0.79, 6.79], "O67": [9.92, 4.03, 3.16], "O68": [1.45, 7.81, 3.03], "O69": [10.62, 3.69, 10.07], "O70": [6.11, 4.32, 4.86], "O71": [7.11, 6.44, 7.26], "O72": [6.73, 1.64, 0.95], "Ti73": [6.8, 1.71, 5.08], "Ti74": [9.37, 1.26, 8.88], "Ti75": [3.12, 1.49, 5.43], "Ti76": [2.88, 6.72, -0.52], "Ti77": [1.0, 2.9, 0.78], "Ti78": [0.69, 7.38, 4.84], "Ti79": [9.46, 4.66, 4.98], "Ti80": [4.55, 10.14, 7.52], "Ti81": [5.34, 11.38, 10.14], "Ti82": [0.75, 10.3, 6.89], "Ti83": [3.88, 4.9, 8.06], "Ti84": [4.17, 7.09, 5.09], "Ti85": [10.0, 9.93, 3.7], "Ti86": [7.85, 7.73, 3.62], "Ti87": [5.73, 7.37, 8.01], "Ti88": [4.15, 3.65, 0.41], "Ti89": [9.19, 2.19, 3.0], "Ti90": [4.51, 3.84, 3.96], "Ti91": [1.5, 6.31, 1.97], "Ti92": [8.02, 9.75, 6.44], "Ti93": [6.54, 4.63, 6.6], "Ti94": [3.15, 10.07, -0.01], "Ti95": [9.02, 6.75, 7.08], "Ti96": [10.62, 10.78, 0.53], "Ti97": [1.13, 3.84, 3.64], "Ti98": [7.22, 3.37, 0.14], "Ti99": [9.9, 5.3, 10.18], "Ti100": [4.94, 8.68, 2.54], "Ti101": [7.38, 0.04, 2.01], "Ti102": [5.18, 2.3, 7.91], "Ti103": [2.29, 7.95, 7.55], "Ti104": [6.54, 6.63, 0.21], "Ti105": [10.45, 1.89, 5.76], "Ti106": [2.18, 9.62, 3.31], "Ti107": [7.88, 9.18, 9.34], "Ti108": [8.73, 5.3, 2.02], "Al109": [2.7, 4.57, 6.21]}}, "gap_in_hse06_ev": 4.27, "gap_in_r2scan_ev": 3.01, "levels": [{"charges": "+3/+2", "above_valence_edge_in_hse06_ev": 3.52, "below_conduction_edge_in_hse06_ev": 0.75, "above_valence_edge_in_r2scan_ev": 2.93, "notes_on_hse06": ["Here a carrier lies mainly on the film's atoms beyond the defect's first neighbours at charge +2, in a trap that the film has anyway or that the defect made."]}, {"charges": "+2/+1", "above_valence_edge_in_hse06_ev": 3.56, "below_conduction_edge_in_hse06_ev": 0.71, "above_valence_edge_in_r2scan_ev": 2.92, "notes_on_hse06": ["Here a carrier lies mainly on the film's atoms beyond the defect's first neighbours at charge +2 and +1, in a trap that the film has anyway or that the defect made."]}], "states_in_hse06": [{"charge": "+3", "unpaired_electrons": 0, "lowest_of_the_charges_tried_at_fermi_levels": "below 3.52 eV", "formation_energy_in_r2scan_ev": -10.42, "correction_included_in_hse06_ev": 0.48, "bonds_of_the_added_Al": "O at 1.76, O at 1.80, O at 1.88, O at 1.91, O at 2.05 Å", "unpaired_electrons_tried_in_either_method": [0], "starts": {"HSE06": 1, "r²SCAN": 8}, "largest_force_ev_per_angstrom": 0.015, "relaxed_positions_of_atoms_that_moved_over_0.15_angstrom": {"O2": [7.68, 8.36, 5.27], "O3": [10.58, 1.55, -0.4], "O4": [2.37, 7.92, 9.47], "O5": [6.94, 0.04, 5.99], "O6": [9.23, 9.47, 10.39], "O7": [0.88, 1.68, 2.07], "O8": [8.56, 2.25, 5.04], "O9": [9.62, 10.48, 5.45], "O10": [10.47, 1.25, 3.97], "O11": [2.49, 9.95, 7.53], "O13": [8.21, 5.14, 10.86], "O19": [2.86, 0.2, 3.76], "O20": [3.96, 3.02, 7.59], "O21": [2.43, 5.09, 7.09], "O23": [10.29, 6.44, 5.85], "O25": [3.34, 5.71, 1.51], "O26": [7.15, 1.17, 3.4], "O27": [0.35, 3.48, 5.75], "O28": [8.0, 3.48, 1.95], "O29": [2.52, 2.6, 10.9], "O30": [8.6, 4.76, 6.3], "O32": [1.39, 6.59, 0.41], "O33": [5.9, 4.42, 8.31], "O35": [0.86, 5.55, 4.44], "O36": [1.47, 1.01, 6.08], "O38": [5.58, 7.19, 3.81], "O39": [5.91, 9.69, 2.3], "O40": [5.02, 2.48, 10.21], "O41": [9.47, 2.47, 7.42], "O42": [9.1, 0.69, 1.89], "O43": [7.7, 2.4, 9.62], "O45": [4.45, 6.62, 8.95], "O46": [5.49, 0.69, 8.55], "O47": [2.55, 3.05, 4.54], "O48": [0.65, 8.47, 7.0], "O49": [8.65, 5.87, 3.82], "O50": [1.38, 4.03, 2.2], "O52": [4.04, 0.46, 0.77], "O53": [0.42, 10.04, 2.33], "O55": [1.48, -0.4, 0.12], "O56": [-0.01, 0.54, 7.99], "O57": [4.65, 3.5, 2.32], "O58": [5.09, 7.38, 0.76], "O59": [10.41, 5.85, 1.63], "O61": [9.85, 6.2, 8.75], "O62": [3.55, 5.34, 4.54], "O63": [3.16, 8.97, 1.46], "O64": [5.02, 5.95, 6.56], "O65": [3.2, 4.84, 9.81], "O66": [4.16, 0.07, 6.27], "O67": [9.96, 3.69, 3.24], "O68": [1.52, 7.55, 3.18], "O72": [6.63, 1.5, 1.04], "Ti73": [6.75, 1.6, 5.24], "Ti74": [9.19, 1.41, 8.82], "Ti75": [3.21, 1.14, 5.22], "Ti76": [3.39, 6.8, -0.17], "Ti77": [1.11, 2.9, 0.63], "Ti78": [0.74, 7.5, 5.03], "Ti79": [9.84, 4.82, 4.96], "Ti81": [5.13, 11.38, 10.17], "Ti82": [0.82, 10.39, 6.7], "Ti85": [10.08, 10.05, 3.51], "Ti86": [8.12, 7.8, 3.63], "Ti88": [4.14, 4.05, 0.66], "Ti89": [8.81, 2.08, 3.16], "Ti91": [1.56, 6.01, 2.19], "Ti93": [6.72, 4.67, 6.53], "Ti94": [3.08, 9.96, -0.13], "Ti95": [9.08, 6.72, 7.27], "Ti96": [10.69, 10.94, 0.45], "Ti97": [0.87, 2.78, 3.52], "Ti98": [7.05, 3.2, 0.33], "Ti99": [10.16, 5.46, 10.37], "Ti100": [4.87, 8.31, 2.45], "Ti101": [7.33, -0.11, 1.99], "Ti102": [5.52, 2.58, 8.25], "Ti103": [2.36, 8.15, 7.57], "Ti104": [6.8, 6.58, 0.28], "Ti105": [10.38, 1.74, 6.03], "Ti106": [2.21, 9.47, 3.15], "Al109": [2.03, 4.61, 5.44]}}, {"charge": "+2", "unpaired_electrons": 1, "carriers": "some trapped elsewhere in the film", "lowest_of_the_charges_tried_at_fermi_levels": "above 3.52 eV and below 3.56 eV", "formation_energy_in_r2scan_ev": -7.49, "correction_included_in_hse06_ev": 0.36, "bonds_of_the_added_Al": "O at 1.76, O at 1.82, O at 1.89, O at 1.92, O at 1.96 Å", "atoms_with_most_spin": [{"atom": "Ti105", "spin": 0.8, "from_the_added_atom_angstrom": 3.8, "bonds": "O at 1.91, O at 2.06, O at 2.07, O at 2.12, O at 2.26, O at 2.29, O at 2.31 Å"}], "unpaired_electrons_tried_in_either_method": [1], "starts": {"HSE06": 2, "r²SCAN": 21}, "largest_force_ev_per_angstrom": 0.034, "relaxed_positions_of_atoms_that_moved_over_0.15_angstrom": {"O2": [7.66, 8.37, 5.26], "O3": [10.58, 1.57, -0.36], "O4": [2.36, 7.92, 9.47], "O5": [6.98, 0.07, 5.97], "O6": [9.23, 9.49, 10.37], "O7": [0.88, 1.69, 2.1], "O8": [8.49, 2.39, 4.97], "O9": [9.62, 10.45, 5.46], "O10": [10.44, 1.25, 3.97], "O11": [2.5, 9.94, 7.53], "O13": [8.21, 5.16, 10.86], "O19": [2.85, 0.21, 3.77], "O20": [3.95, 3.02, 7.59], "O21": [2.42, 5.09, 7.07], "O23": [10.3, 6.4, 5.85], "O25": [3.32, 5.71, 1.51], "O26": [7.15, 1.14, 3.39], "O27": [0.38, 3.54, 5.67], "O28": [7.97, 3.49, 1.95], "O29": [2.51, 2.6, 10.91], "O30": [8.59, 4.77, 6.32], "O32": [1.38, 6.6, 0.41], "O33": [5.89, 4.42, 8.32], "O35": [0.87, 5.59, 4.39], "O36": [1.56, 1.0, 6.14], "O38": [5.56, 7.18, 3.81], "O39": [5.92, 9.67, 2.3], "O40": [5.0, 2.47, 10.22], "O41": [9.49, 2.46, 7.5], "O43": [7.67, 2.38, 9.63], "O45": [4.43, 6.61, 8.95], "O46": [5.46, 0.69, 8.55], "O47": [2.57, 3.05, 4.53], "O48": [0.64, 8.46, 6.99], "O49": [8.63, 5.87, 3.81], "O50": [1.39, 4.04, 2.22], "O52": [4.03, 0.46, 0.77], "O53": [0.41, 10.05, 2.33], "O55": [1.47, -0.39, 0.13], "O56": [-0.02, 0.44, 8.11], "O57": [4.65, 3.52, 2.32], "O58": [5.07, 7.38, 0.75], "O59": [10.4, 5.87, 1.63], "O60": [1.03, 9.54, 4.71], "O61": [9.85, 6.19, 8.74], "O62": [3.53, 5.35, 4.54], "O63": [3.16, 8.97, 1.46], "O64": [5.01, 5.94, 6.56], "O65": [3.18, 4.83, 9.81], "O66": [4.21, 0.05, 6.25], "O67": [9.96, 3.71, 3.2], "O68": [1.52, 7.57, 3.16], "O69": [10.68, 3.84, 10.14], "O72": [6.6, 1.48, 1.05], "Ti73": [6.75, 1.63, 5.22], "Ti74": [9.21, 1.39, 8.82], "Ti75": [3.21, 1.14, 5.24], "Ti76": [3.38, 6.81, -0.17], "Ti77": [1.11, 2.9, 0.65], "Ti78": [0.72, 7.5, 5.01], "Ti79": [9.83, 4.77, 4.97], "Ti81": [5.12, 11.36, 10.17], "Ti82": [0.79, 10.41, 6.71], "Ti85": [10.08, 10.04, 3.52], "Ti86": [8.1, 7.8, 3.63], "Ti88": [4.13, 4.06, 0.66], "Ti89": [8.79, 2.1, 3.15], "Ti91": [1.54, 6.02, 2.21], "Ti93": [6.71, 4.67, 6.54], "Ti94": [3.07, 9.96, -0.13], "Ti95": [9.08, 6.7, 7.26], "Ti96": [10.68, 10.96, 0.45], "Ti97": [0.86, 2.8, 3.54], "Ti98": [7.03, 3.18, 0.33], "Ti99": [10.16, 5.47, 10.37], "Ti100": [4.86, 8.3, 2.45], "Ti101": [7.34, -0.12, 1.97], "Ti102": [5.52, 2.57, 8.26], "Ti103": [2.34, 8.15, 7.56], "Ti104": [6.8, 6.57, 0.27], "Ti105": [10.37, 1.67, 6.0], "Ti106": [2.21, 9.48, 3.15], "Al109": [2.0, 4.61, 5.43]}}, {"charge": "+1", "unpaired_electrons": 2, "carriers": "some trapped elsewhere in the film", "lowest_of_the_charges_tried_at_fermi_levels": "above 3.56 eV", "formation_energy_in_r2scan_ev": -4.57, "correction_included_in_hse06_ev": 0.26, "bonds_of_the_added_Al": "O at 1.76, O at 1.82, O at 1.90, O at 1.92, O at 1.95 Å", "atoms_with_most_spin": [{"atom": "Ti85", "spin": 0.83, "from_the_added_atom_angstrom": 6.3, "bonds": "O at 1.98, O at 1.99, O at 2.06, O at 2.13, O at 2.21, O at 2.24, O at 2.38 Å"}, {"atom": "Ti105", "spin": 0.79, "from_the_added_atom_angstrom": 3.9, "bonds": "O at 1.90, O at 2.06, O at 2.07, O at 2.12, O at 2.24, O at 2.27, O at 2.29 Å"}], "other_minima": [{"uncorrected_energy_over_this_in_hse06_ev": 0.45, "unpaired_electrons": 0}], "unpaired_electrons_tried_in_either_method": [0, 2], "starts": {"HSE06": 2, "r²SCAN": 46}, "largest_force_ev_per_angstrom": 0.017, "relaxed_positions_of_atoms_that_moved_over_0.15_angstrom": {"O2": [7.7, 8.38, 5.29], "O3": [10.56, 1.61, -0.34], "O4": [2.38, 7.93, 9.45], "O5": [6.98, 0.07, 5.97], "O6": [9.26, 9.51, 10.36], "O7": [0.91, 1.72, 2.1], "O8": [8.52, 2.36, 4.99], "O9": [9.61, 10.51, 5.48], "O10": [10.53, 1.34, 3.99], "O11": [2.52, 9.95, 7.5], "O13": [8.22, 5.13, 10.84], "O19": [2.88, 0.23, 3.77], "O20": [3.99, 3.04, 7.61], "O21": [2.45, 5.12, 7.08], "O22": [8.22, 9.48, 2.76], "O23": [10.3, 6.43, 5.84], "O24": [3.66, 8.61, 3.91], "O25": [3.34, 5.74, 1.52], "O26": [7.15, 1.16, 3.39], "O27": [0.41, 3.58, 5.7], "O28": [8.02, 3.45, 1.94], "O29": [2.53, 2.62, 10.91], "O30": [8.6, 4.78, 6.31], "O32": [1.38, 6.61, 0.4], "O33": [5.92, 4.45, 8.33], "O35": [0.88, 5.61, 4.38], "O36": [1.59, 1.04, 6.15], "O38": [5.6, 7.25, 3.82], "O39": [5.77, 9.79, 2.28], "O40": [5.02, 2.48, 10.23], "O41": [9.52, 2.49, 7.51], "O42": [9.16, 0.58, 2.0], "O43": [7.67, 2.4, 9.6], "O45": [4.46, 6.63, 8.96], "O46": [5.47, 0.7, 8.55], "O47": [2.59, 3.09, 4.53], "O48": [0.63, 8.49, 6.98], "O49": [8.63, 5.83, 3.81], "O50": [1.4, 4.07, 2.2], "O52": [4.05, 0.48, 0.77], "O53": [0.51, 10.04, 2.22], "O54": [2.4, 7.34, 5.75], "O55": [1.5, -0.34, 0.05], "O56": [0.0, 0.47, 8.11], "O58": [5.1, 7.39, 0.76], "O59": [10.41, 5.88, 1.62], "O60": [1.05, 9.57, 4.71], "O61": [9.86, 6.21, 8.74], "O62": [3.55, 5.38, 4.54], "O63": [3.15, 8.96, 1.42], "O64": [5.03, 5.96, 6.57], "O65": [3.21, 4.86, 9.82], "O66": [4.23, 0.06, 6.25], "O67": [9.97, 3.72, 3.21], "O68": [1.5, 7.6, 3.15], "O69": [10.71, 3.85, 10.12], "O72": [6.66, 1.49, 1.02], "Ti73": [6.76, 1.62, 5.21], "Ti74": [9.23, 1.4, 8.82], "Ti75": [3.23, 1.15, 5.24], "Ti76": [3.4, 6.84, -0.17], "Ti77": [1.13, 2.92, 0.65], "Ti78": [0.7, 7.55, 4.98], "Ti79": [9.85, 4.8, 4.97], "Ti81": [5.14, 11.37, 10.18], "Ti82": [0.79, 10.44, 6.69], "Ti85": [9.98, 10.14, 3.41], "Ti86": [8.12, 7.78, 3.65], "Ti88": [4.14, 4.08, 0.66], "Ti89": [8.83, 2.07, 3.18], "Ti91": [1.55, 6.04, 2.2], "Ti93": [6.73, 4.69, 6.53], "Ti94": [3.08, 9.98, -0.14], "Ti95": [9.09, 6.73, 7.26], "Ti96": [10.73, 10.95, 0.45], "Ti97": [0.89, 2.83, 3.55], "Ti98": [7.06, 3.18, 0.33], "Ti99": [10.16, 5.48, 10.37], "Ti100": [4.84, 8.33, 2.45], "Ti101": [7.31, -0.17, 2.01], "Ti102": [5.56, 2.59, 8.27], "Ti103": [2.33, 8.17, 7.53], "Ti104": [6.82, 6.57, 0.27], "Ti105": [10.4, 1.7, 6.02], "Ti106": [2.14, 9.52, 3.15], "Al109": [2.01, 4.66, 5.43]}}]}